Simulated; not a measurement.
{"formula": "Ba3SiO5", "space_group": "I4/mcm", "property": "core-level binding energy in X-ray photoemission", "of": {"line": "O 1s"}, "method": {"name": "HSE06 without the valence electrons' spin–orbit coupling, with a core electron taken out of one atom in a supercell of 72 atoms, and the valence electrons relaxed (ΔSCF)", "program": "dft", "known_error": "In our tests without moments, this calculation in HSE06 missed 25 measured lines of B to Ti by 0.45 eV on average, mostly on the low side."}, "notes": ["The hole leaves the supercell charged. The DFT code adds 0.54 eV for its periodic images, with the electrons' permittivity of 3.5 to 3.6 that it gives in r²SCAN.", "Counted from the valence band's top, an energy tells as much of that top as of the atom's charge, and a spectrum that is counted from the Fermi level would lie higher.", "The sites of O are numbered as the structure lists them, and a value without a site is the mean over its atoms.", "The energies are the calculation's own, with no measured line to set their scale. In the supercell, the DFT code's search for a lower state of the electrons was off. Satellites, vibrations and surfaces are left out.", "The remaining notes are on the crystal's structure and ground state.", "The gap in r²SCAN is typically 20 to 30% too narrow, by our tests."], "values": {"binding_energy_from_the_valence_band_top_eV": 527.26, "binding_energy_from_the_valence_band_top_by_site_eV": {"O1": 525.62, "O2": 527.67}, "counted_from": "the valence band's top"}, "structure": {"cell": {"a": 7.299, "c": 11.273}, "sites": [["Ba", "4a", 0, 0, 0.25], ["Ba", "8h", 0.1824, 0.6824, 0], ["Si", "4b", 0, 0.5, 0.25], ["O", "4c", 0, 0, 0], ["O", "16l", 0.1272, 0.6272, 0.3373]], "relaxed_in": "r²SCAN", "starting_structure": "a measured one from the Crystallography Open Database"}, "ground_state": {"method": "r²SCAN", "program": "dft", "energy_above_hull_meV_per_atom": 0, "magnetic_order": "none"}, "notes_on_the_results": {"notes": ["The same calculation in plain r²SCAN gives a mean of 528.69 eV. Part of that difference is the core's own, and alike in all of the element's crystals."]}, "run_times": {"this_property": ["HSE06 single point (18 atoms, 16 k-points): 13 s on 16 vCPUs (AMD EPYC).", "r²SCAN DFPT permittivity and Born charges with their ground state (18 atoms, 32 k-points, 32-point k-mesh for the density and further k-points of its own for the field's response): 14 s on 16 vCPUs (AMD EPYC).", "pydefect, image-charge correction: 2 s on 4 vCPUs (AMD EPYC).", "HSE06 ΔSCF core-level binding energy from a ground state and a spin-polarised core-hole run, 2 runs (72 atoms, 4 k-points): 8.0 to 26 min each on 32 vCPUs (AMD EPYC).", "r²SCAN single point (18 atoms, 16 k-points): 6 s on 4 vCPUs (AMD EPYC).", "r²SCAN ΔSCF core-level binding energy from a ground state and a spin-polarised core-hole run, 2 runs (72 atoms, 4 k-points): 50 s each on 16 vCPUs (AMD EPYC).", "Together these used 18 vCPU-hours."]}}